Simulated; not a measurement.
{"formula": "FeCoPt6", "space_group": "P4/mmm", "property": "altermagnetism and spin splitting", "method": {"name": "r²SCAN", "program": "dft", "known_error": "Its classing of a given order agreed with a second analysis for all 137 antiferromagnets in our tests, so it is as sure as the calculated order and structure."}, "notes": ["The values leave out spin–orbit coupling.", "The remaining notes are on the crystal's structure and ground state.", "r²SCAN puts the magnetic metals Cr, Fe and Co too low in energy beside many of their compounds, so one that has been made can seem unstable, most of all where that element is among its competing phases.", "r²SCAN can give a metal moments that are too large, or that the real one lacks, and can choose the wrong order."], "caution": "The crystal's structure or ground state is in some doubt; see the notes after the results.", "values": {"is_altermagnet": false, "largest_spin_moment_within_a_sphere_μB": 3.57}, "structure": {"cell": {"a": 3.872, "c": 7.765}, "sites": [["Fe", "1a", 0, 0, 0], ["Co", "1b", 0, 0, 0.5], ["Pt", "1c", 0.5, 0.5, 0], ["Pt", "1d", 0.5, 0.5, 0.5], ["Pt", "4i", 0, 0.5, 0.2497]], "relaxed_in": "r²SCAN", "starting_structure": "a calculated one from the Alexandria database"}, "ground_state": {"method": "r²SCAN", "program": "dft", "energy_above_hull_meV_per_atom": 2, "magnetic_order": "antiferromagnetic"}, "notes_on_the_results": {"notes": ["In the calculated order, spins are opposed in half of the Co–Co pairs at 3.87 Å and in half of the Fe–Fe pairs at 3.87 Å. The real crystal's pattern can be another.", "It isn't an altermagnet, since a translation takes one spin's atoms to the other's, which makes the two spins' bands the same at every k-point. None of the orders that were searched is one.", "The remaining notes are on the crystal's structure and ground state.", "In its magnetic order, a distortion strains the crystal by up to 0.2% and shifts atoms by up to 0.02 Å, which is averaged out in the structure that is given."]}}